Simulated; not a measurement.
{"formula": "BeTe", "space_group": "F-43m", "property": "surface energy and band edges", "of": {"face": "(3 3 1)", "terminations": ["Te, with Be at 0.32 Å beneath it as cut", "Be, with Te at 0.32 Å beneath it as cut"]}, "method": {"name": "r²SCAN on a slab", "program": "dft"}, "notes": ["The cut breaks 8.6 Be–Te (2.45 Å) bonds per nm², for the two new faces together.", "The slab's two sides differ, so its energy and stress are their means, and any pair of numbers is in the order of the terminations.", "The slab is bare and stoichiometric. A learned potential (PET-OMat) chose its cut.", "The values leave out spin–orbit coupling.", "The remaining notes are on the crystal's structure and ground state.", "The gap in r²SCAN is typically 20 to 30% too narrow, by our tests.", "With spin–orbit coupling a gap in r²SCAN is usually too narrow, so it needn't be nearer the real one than the gap without."], "caution": "Some of these results are doubtful; see the notes after them.", "structure": {"cell": {"a": 5.658}, "sites": [["Be", "4a", 0, 0, 0], ["Te", "4c", 0.25, 0.25, 0.25]], "relaxed_in": "r²SCAN", "starting_structure": "a calculated one from the Materials Project", "slab": {"atoms": 32, "thickness_A": 20.8, "surface_cell": {"a": 4.0, "b": 8.95, "gamma": 77.1}}}, "values": {"mean_surface_energy_J_per_m2": null, "ionisation_energy_eV": null, "electron_affinity_eV": null}, "ground_state": {"method": "r²SCAN", "program": "dft", "energy_above_hull_meV_per_atom": 0, "magnetic_order": "none"}, "notes_on_the_results": {"notes": ["As cut, the slab has an electric field inside, from a polar cut or from charge that passes between its sides, and it wasn't relaxed. Another termination of this face needn't have one. Such a field tilts a slab's levels, and makes its energy depend on its thickness. So its figures are unreliable, and none is given as a value."], "on_the_method": {"known_error": "None applies, since it gives no value."}}, "run_times": {"this_property": ["The learned potential PET-OMat, first guess at the structure, which DFT may not use (2 atoms): 8 s on 4 vCPUs (AMD EPYC).", "The learned potential PET-OMat, screening and relaxations of candidate slabs, 4 runs (at most 128 atoms): from 19 s (1 face) to 77 s (7 faces) on 16 vCPUs, summing to 2.9 min.", "r²SCAN relaxation in a fixed cell (16 atoms, 12 k-points, cell with vacuum, 3 steps): 27 s on 4 vCPUs (AMD EPYC).", "r²SCAN relaxation in a fixed cell, 3 runs (cell with vacuum): from 16 s (22 atoms, 12 k-points, 3 steps) to 31 s (24 atoms, 9 k-points, 5 steps) on 16 vCPUs, summing to 68 s.", "r²SCAN single point, 10 runs: from 3 s (2 atoms, 285 k-points) to 58 s (32 atoms, 16 k-points, cell with vacuum) on 4 vCPUs, summing to 3.4 min.", "r²SCAN single point, 6 runs: from 8 s (2 atoms, 4,900 k-points) to 4.5 min (72 atoms, 42 k-points, cell with vacuum) on 16 vCPUs, summing to 11 min.", "r²SCAN single point with band energies, 2 runs (cell with vacuum): 22 s (22 atoms, 20 k-points, bands at 33 k-points) and 55 s (32 atoms, 16 k-points, bands at 17 k-points) on 16 vCPUs.", "r²SCAN single point with band energies, 2 runs (2 atoms, bands at 1 k-point): 1 s (6×6×6 k-mesh) and 1 s (5×5×5 k-mesh) on 4 vCPUs (AMD EPYC).", "HSE06 single point, 3 runs: from 3 s (2 atoms, 6×6×6 k-mesh) to 87 s (24 atoms, 9 k-points, cell with vacuum) on 16 vCPUs, summing to 2.4 min.", "Together these used 5.2 vCPU-hours.", "These runs were for 4 cuts of its faces together."]}}